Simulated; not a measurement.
{"formula": "MnZr2S4", "space_group": "Cm", "property": "magnetic moments under pressure", "method": {"name": "r²SCAN, from cells of slightly less and more volume with the shape and atoms relaxed, at 0 K", "program": "dft", "known_error": "In our tests of r²SCAN on three strongly magnetic metals, the net moment's fall with pressure was within 12% of the measured one in two of them, but three times too small in YFe₂, and in 29 crystals whose d ln m/d ln V was 1 or more, another meta-GGA found no magnetic order in half, and typically differed by a factor of two in the rest."}, "notes": ["The remaining notes are on the crystal's structure and ground state.", "Without a U, r²SCAN can turn an insulating sulfide or selenide with moments into a metal, as r²SCAN did GaV₄S₈ in our tests, though most such metals had no gap in HSE06 either.", "r²SCAN can give a metal moments that are too large, or that the real one lacks, and can choose the wrong order."], "caution": "The crystal's structure or ground state is in some doubt; see the notes after the results.", "values": {"log_moment_slope_with_log_volume": 0.97, "hydrostatic_bulk_modulus_GPa": 58.2}, "structure": {"cell": {"a": 13.911, "b": 3.722, "c": 6.355, "beta": 117.37}, "sites": [["Mn", "2a", 0, 0, 0], ["Zr", "2a", 0.193, 0, 0.5164], ["Zr", "2a", 0.6915, 0, 0.0423], ["S", "2a", 0.0749, 0, 0.7413], ["S", "2a", 0.3133, 0, 0.3155], ["S", "2a", 0.5649, 0, 0.249], ["S", "2a", 0.8092, 0, 0.8107]], "relaxed_in": "r²SCAN", "starting_structure": "a guess, made by putting other elements into another crystal's structure, and relaxing or resizing it with learned potentials"}, "ground_state": {"method": "r²SCAN", "program": "dft", "energy_above_hull_meV_per_atom": 71, "magnetic_order": "ferrimagnetic", "kind_of_order_is_decided_in_this_method": false}, "notes_on_the_results": {"notes": ["With 2% less and more volume (steps of 0.02 in ln V), and the shape and atoms relaxed, in the same magnetic order, the pressure changes by +1.22 and −1.11 GPa, which is a bulk modulus of 58.2 GPa. Each 1% of volume changes a by 0.44%, b by 0.23% and c by 0.25%, and the angles too.", "The integral of the spin density's size, which is 0.75 μB per atom, changes by −2.00% when squeezed and by +1.88% when stretched, so d ln m/d ln V is 0.97. The net moment changes by −0.013 and +0.014 μB per formula unit.", "The remaining notes are on the crystal's structure and ground state.", "Another structure of this formula, one from Alexandria in space group C2/m, lies 40 meV per atom below the crystal.", "The magnetic order is undecided, since the lowest states are too close to rank with confidence."]}, "run_times": {"this_property": ["r²SCAN relaxation in a fixed cell, 7 runs (7 atoms, 648 k-points, spin-polarised): from 21 s (2 steps) to 76 s (5 steps) on 16 vCPUs, summing to 6.4 min."]}}